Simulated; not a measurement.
{"title": "Selective deposition: binding and first reactions of Ru(PhEt)(Et-chd) [(1-ethyl-1,4-cyclohexadiene)(ethylbenzene)ruthenium] on α-cristobalite SiO₂(101) with 4.9 single silanols per nm²", "notation": "A star marks what is bound to the surface. ·H marks a molecule or ligand that has taken up a hydrogen. PhEt is ethylbenzene and Et-chd is 1-ethyl-1,4-cyclohexadiene.", "series": [{"series": "Selective deposition: Ru(PhEt)(Et-chd) [(1-ethyl-1,4-cyclohexadiene)(ethylbenzene)ruthenium] on each surface", "what_changes": "the surface"}, {"series": "Selective deposition: each precursor on α-cristobalite SiO₂(101) with 4.9 single silanols per nm²", "what_changes": "the precursor"}], "method": {"slab": "The slab was cut from the bulk crystal, with two sheets of tetrahedra. Its lowest layers are held at the bulk's places, and their cut bonds are capped with H. Its top was annealed with the learned potential PET-MAD-S 1.6, and r²SCAN+rVV10 then chose among several forms. For this record DFT relaxed all but the 40 held atoms of the slab's 112 (Si₃₂H₁₆O₆₄), in a periodic cell of 12.86 by 12.86 Å at 99° (1.63 nm²) that is 30 Å high.", "dft": "Plane-wave PAW DFT, with a cutoff of 540 eV (around which the plane waves fade out), the Γ point alone, Gaussian smearing of 0.01 eV and a dipole correction. Each gas is one molecule in a box, at the same cutoff. Structures were converged on r²SCAN+rVV10's own forces, to 0.03 eV/Å unless a doubt says otherwise, by our optimiser, in which a learned potential only chooses the next point. Each energy is then a single point with a search for lower electronic states, magnetic ones included. The values in HSE06-D3(BJ), optB88-vdW, rev-vdW-DF2 and ωB97M-V are such single points on r²SCAN+rVV10's structures, and not those methods' own minima or saddles.", "search_for_poses": "Poses of the whole molecule were proposed by the learned potential PET-MAD-S 1.6.0 and another learned potential, from 240 starts and by brief heating. DFT relaxed 7 of the lowest. The bound state is the lowest that stayed whole, of those and of the reactions' own starts, and a lower one may exist.", "search_for_reactions": "The sorts of reaction were chosen by rule, from the molecule's groups and the face's sites. Each was searched with the potential PET-MAD (PET-MAD-S 1.6, learned from r²SCAN without spin), with D3(BJ) added, from many docked starts at a few sites of each kind and from the lowest poses, by climbing from half-made bonds and by driving them. A second search with a learned potential proposed further paths. DFT followed the likeliest paths of the likeliest sorts, going by their tops and by how firmly their products are held. A product is its own path's, and a lower one may lie at another site. A saddle has a negative curvature in DFT, and was followed down on both sides. No barrier was searched for between the gas, the bound state and a path's own start. A lower path, or another reaction altogether, may exist.", "warnings": "The optimiser's points go through the program's interface for dynamics, which can warn of a trajectory's energy whenever the search jumps to an unrelated structure. A real change of electronic state at a given structure shows against its single point, and is then listed as a doubt.", "states": "All of these are r²SCAN+rVV10's, unless a key names another method. An atom's number is its place in the cell, and a bonded neighbour is any atom within about 1.3 times the sum of the covalent radii, which at a saddle can be a mere contact. Energies count from the surface before the step, with any arriving gas far away. An imaginary wavenumber is from DFT's curvature along a direction that the optimiser's model gave, so its size is a lower limit. A slab's gap and edges are those of the whole thin slab at its k-points, surface states and underside included, so they aren't the material's own. Where a molecule has no bound empty level, its LUMO is a state of its box. The dipole is the whole cell's, and is positive where its positive end is on top. Lists of vibrations hold the other atoms still, and so can give a smaller imaginary one. Positions are those of the molecule and the atoms that hold it, with the vacuum along +z."}, "known_errors": ["This method's transition states missed our check against measurements: r²SCAN+rVV10 put 18 of 19, mostly of small molecules on silicon and metals, lower against the gas than experiments do, and was off by 0.38 eV on average (76% of their mean size, or 3.7 decades in a rate at 250 °C), and rev-vdW-DF2 by 0.30 eV (59%). A second check judged r²SCAN+rVV10's mean errors by pass marks that we fixed beforehand. Its measurements are mostly of small molecules, and its desorptions mostly of weakly bound ones, near 200 K. The 55 free-energy barriers to desorption from metals were 22% off, mostly too high, which passes, but is no better than guessing one value for all (rev-vdW-DF2 was 30% off, mostly too low, and misses). Without Au and Ag r²SCAN+rVV10's error is 32%, which would miss. The 31 on bare oxides and graphite were 18% off, which passes (rev-vdW-DF2 was 29% off, and misses). The 20 prefactors of desorption were 1.5 decades off, mostly too high, which only just passes, but is no better than guessing one value for all. The 16 free-energy barriers to a first reaction on metals were 26% off, mostly too low, which misses (rev-vdW-DF2 was 26% off, mostly too low, and misses). The 14 free-energy barriers to a layer's decomposition on metals were 51% off, mostly too high, which misses, and is no better than guessing one value for all (rev-vdW-DF2 was 50% off, and misses). The worst was four times too high, in a perfect layer that left its fragments no free site, and 3 more layers gave no value. The 10 chances that a precursor reacts at a collision were 4.2 decades off, too high in 8, which misses, and is no better than guessing one value for all (rev-vdW-DF2 was 4.0 decades off, too high in 8, and misses). About half of those references are our estimates from the dose that saturates a face, whereas the calculation is for its best site. The 12 chances that H₂ or CH₄ reacts at a collision with a metal were 1.6 decades off, too high in 12, which passes (rev-vdW-DF2 was 1.0 decades off, too high in 10, and passes). The 43 full layers' densities were 27% off, which misses. On metals the outcome was right for 42 of 43 molecules that react on heating, and 18 of 27 that leave whole, which misses. Another 5 of its slowest cases hadn't ended. No rate was checked for a precursor of Mo, Ru or Hf, on a native oxide, or for any precursor on a layer.", "In r²SCAN+rVV10, 39 bound states moved by 0.02 eV on average (1% of the binding), and by 0.2 eV at most. The tops of 34 fastest reactions moved by 0.11 eV (11% of the barrier): four were lower by 0.1 to 0.5 eV, and three were higher, the worst by 0.8 and 1.2 eV. Once a slower reaction's top fell by 0.5 eV, which made it the fastest. Both searches share their potentials and their rules for sites, so they can miss the same path.", "Outside the rates, energies are electronic ones, extrapolated to no smearing, with no zero-point, thermal or entropy terms and no spin–orbit coupling. They hold for this slab and coverage, and the slab's size wasn't varied for this case.", "The face is one ideal slab, without steps, defects or impurities other than any that its description names, and it carries one such molecule in each cell.", "These are calculated steps on ideal slabs, and no forecast of whether or where a film grows, even where the methods agree. A rule that we built on such steps called 22 of 50 published cases of selective deposition rightly (44%), where always saying “no selectivity” gets 25."], "binding": {"value": {"quantity": "adsorption energy, which is negative where it binds. With its sign turned it's the barrier to desorption, if none lies in the way of adsorption", "eV": {"r²SCAN+rVV10": -1.02, "HSE06-D3(BJ)": -1.07, "optB88-vdW": -1.16, "rev-vdW-DF2": -0.84, "ωB97M-V": -1.08}, "agreement": "The slab's 5 methods with dispersion agree on the sign, and span 0.32 eV, or 31% of r²SCAN+rVV10's value."}, "relaxed_poses_above_the_lowest_in_r²SCAN+rVV10_eV": "0.00, 0.03, 0.05, 0.18, 0.22, 0.22, 0.31. These are the relaxations' own energies, before any search for a lower magnetic state.", "shortest_distances_Å": {"its Ru to the face's H": 2.68}, "states": {"the surface alone": {"bonded_neighbours_Å": {"H104": "O100 0.97", "H109": "O105 0.96"}, "bader_charges_e": {"H104": 0.62, "H109": 0.62}, "gap_eV": {"r²SCAN+rVV10": 6.72, "HSE06-D3(BJ)": 7.77}, "band_edges_from_the_vacuum_eV": {"r²SCAN+rVV10": {"highest_filled": -8.31, "lowest_empty": -1.59}, "HSE06-D3(BJ)": {"highest_filled": -9.17, "lowest_empty": -1.4}}, "dipole_e_Å": -0.08}, "the free molecule": {"bonded_neighbours_Å": {"Ru113": "10 C at 2.15 to 2.27", "C135": "H145 1.09, C134 1.42, C136 1.51, Ru113 2.16"}, "bader_charges_e": {"Ru113": 0.64, "C135": -0.13}, "homo_lumo_gap_eV": {"r²SCAN+rVV10": 3.07, "HSE06-D3(BJ)": 3.81}}, "the bound molecule": {"bonded_neighbours_Å": {"H104": "O100 0.97", "H109": "O105 0.98", "Ru113": "10 C at 2.14 to 2.29", "C135": "H145 1.09, C134 1.42, C136 1.52, Ru113 2.17"}, "bader_charges_e": {"H104": 0.61, "H109": 0.6, "Ru113": 0.61, "C135": -0.16, "sum over the atoms from the gas": 0.09}, "gap_eV": {"r²SCAN+rVV10": 3.06, "HSE06-D3(BJ)": 3.85}, "dipole_e_Å": 0.59}}, "vibrations": {"method": "r²SCAN+rVV10, harmonic, with imaginary wavenumbers written as negative", "moving_atoms": "C16H22Ru", "zero_point_energy_less_the_reactants_eV": 0.05, "wavenumbers_per_cm": [3188, 3181, 3174, 3164, 3154, 3132, 3126, 3114, 3106, 3102, 3098, 3097, 3087, 3049, 3047, 3044, 3028, 3016, 3001, 2997, 2914, 2908, 1545, 1509, 1503, 1502, 1499, 1492, 1491, 1486, 1476, 1470, 1465, 1459, 1434, 1432, 1398, 1393, 1392, 1362, 1355, 1330, 1320, 1311, 1298, 1285, 1273, 1247, 1221, 1199, 1172, 1170, 1162, 1150, 1109, 1097, 1090, 1078, 1072, 1043, 1039, 1022, 1010, 1007, 985, 983, 974, 957, 953, 946, 929, 911, 903, 887, 869, 840, 822, 810, 788, 783, 768, 701, 652, 628, 616, 583, 549, 530, 487, 464, 426, 423, 404, 390, 383, 352, 325, 313, 296, 271, 255, 252, 239, 225, 177, 166, 132, 117, 101, 83, 67, 55, 48, 43, 35, 27, 19]}, "positions_Å": "O100 10.42 14.48 13.80; H104 9.86 14.14 14.51; O105 5.02 11.36 14.14; H109 5.31 11.84 14.94; Ru113 5.99 13.75 16.70; C114 5.49 15.01 20.46; C115 4.39 14.29 19.69; C116 4.44 14.46 18.20; C117 3.90 13.43 17.36; C118 3.82 13.59 15.95; C119 4.40 14.71 15.34; C120 5.05 15.68 16.16; C121 5.00 15.59 17.57; H122 6.47 14.73 20.08; H123 5.39 16.10 20.38; H124 5.44 14.76 21.52; H125 3.41 14.63 20.04; H126 4.43 13.22 19.91; H127 3.51 12.53 17.82; H128 3.35 12.82 15.35; H129 4.40 14.82 14.26; H130 5.55 16.52 15.69; H131 5.46 16.37 18.17; C132 9.98 15.95 17.05; C133 8.46 15.76 16.94; C134 8.08 14.31 16.83; C135 7.84 13.68 15.58; C136 7.97 12.17 15.53; C137 6.98 11.83 16.63; C138 7.21 12.45 17.88; C139 8.41 13.37 17.98; H140 10.24 17.01 17.10; H141 10.37 15.46 17.95; H142 10.50 15.51 16.19; H143 8.08 16.30 16.07; H144 7.99 16.21 17.82; H145 7.81 14.28 14.68; H146 8.98 11.78 15.69; H147 7.63 11.79 14.56; H148 6.40 10.91 16.57; H149 6.76 12.05 18.79; H150 8.40 13.92 18.92; H151 9.39 12.87 17.90"}, "reactions": [{"sort": "loss of its Et-chd to the gas", "equation": "Ru(PhEt)(Et-chd) → Ru(PhEt)* + Et-chd, with further changes of bonds", "reacting_bonds": {"where_the_path's_search_began": "at an OH bonded to one Si", "bonds_to_form": ["Ru113–O97"], "bonds_to_break": ["Ru113–C134", "Ru113–C135", "Ru113–C137", "Ru113–C138"]}, "outcome": "Two saddles were found on the path. The product has a lower form, which a learned potential found and DFT relaxed, and the way to it wasn't calculated.", "doubts": ["Some of these results are doubtful; see the notes after them."], "values": [{"quantity": "barrier, from the bound molecule to the highest saddle", "eV": {"r²SCAN+rVV10": 1.85, "HSE06-D3(BJ)": 2.04, "optB88-vdW": 1.74, "rev-vdW-DF2": 1.84, "ωB97M-V": 1.85}, "agreement": "The slab's 5 methods with dispersion span 0.30 eV, or 16% of r²SCAN+rVV10's value."}, {"quantity": "energy of the highest saddle, from the reactants apart", "eV": {"r²SCAN+rVV10": 0.84, "HSE06-D3(BJ)": 0.97, "optB88-vdW": 0.58, "rev-vdW-DF2": 1.0, "ωB97M-V": 0.76}, "agreement": "The slab's 5 methods with dispersion agree on the sign, and span 0.42 eV, or 50% of r²SCAN+rVV10's value."}, {"quantity": "reaction energy with all the products on the surface, from the reactants apart", "eV": {"r²SCAN+rVV10": 0.36, "HSE06-D3(BJ)": 0.33, "optB88-vdW": 0.06, "rev-vdW-DF2": 0.58, "ωB97M-V": 0.22}, "agreement": "The slab's 5 methods with dispersion agree on the sign, and span 0.52 eV, or 144% of r²SCAN+rVV10's value."}, {"quantity": "reaction energy with the by-product in the gas, from the reactants apart", "eV": {"r²SCAN+rVV10": 0.69, "HSE06-D3(BJ)": 0.67, "optB88-vdW": 0.5, "rev-vdW-DF2": 0.81, "ωB97M-V": 0.56}, "agreement": "The slab's 5 methods with dispersion agree on the sign, and span 0.31 eV, or 45% of r²SCAN+rVV10's value."}, {"quantity": "the same, with the product in its settled form", "eV": {"r²SCAN+rVV10": 0.46, "HSE06-D3(BJ)": 0.51, "optB88-vdW": 0.32, "rev-vdW-DF2": 0.63, "ωB97M-V": 0.27}, "agreement": "The slab's 5 methods with dispersion agree on the sign, and span 0.36 eV, or 78% of r²SCAN+rVV10's value."}, {"quantity": "desorption energy of the by-product, which includes the surface's relaxation afterwards, with no barrier searched for", "eV": {"r²SCAN+rVV10": 0.32, "HSE06-D3(BJ)": 0.34, "optB88-vdW": 0.44, "rev-vdW-DF2": 0.23, "ωB97M-V": 0.34}, "agreement": "The slab's 5 methods with dispersion agree on the sign, and span 0.21 eV, or 66% of r²SCAN+rVV10's value."}], "notes": ["Where two minima follow each other on the path, the saddle between them wasn't located. They can differ in conformation or in bonding."], "states": [{"state": "the path's start", "is": "a minimum", "energy_eV": -0.99, "lengths_Å": {"Ru113–O97": 3.53, "Ru113–C134": 2.16, "Ru113–C135": 2.18, "Ru113–C137": 2.16, "Ru113–C138": 2.14}, "bonded_neighbours_Å": {"O97": "H101 0.98, Si73 1.62", "Ru113": "10 C at 2.14 to 2.29", "C134": "C135 1.42, C133 1.50, C139 1.52, Ru113 2.16", "C135": "H145 1.09, C134 1.42, C136 1.52, Ru113 2.18", "C137": "H148 1.09, C138 1.42, C136 1.51, Ru113 2.16", "C138": "H149 1.09, C137 1.42, C139 1.51, Ru113 2.14"}, "bader_charges_e": {"O97": -1.48, "Ru113": 0.59, "C134": -0.1, "C135": -0.15, "C137": -0.12, "C138": -0.12, "sum over the atoms from the gas": 0.08}, "gap_eV": {"r²SCAN+rVV10": 3.18, "HSE06-D3(BJ)": 3.92}, "dipole_e_Å": 0.5}, {"state": "saddle 1", "is": "a saddle", "energy_eV": 0.84, "lengths_Å": {"Ru113–O97": 2.8, "Ru113–C134": 3.05, "Ru113–C135": 3.01, "Ru113–C137": 2.23, "Ru113–C138": 2.22}, "angles_deg": {"C134–Ru113–O97": 87, "C135–Ru113–O97": 67, "C137–Ru113–O97": 98, "C138–Ru113–O97": 127}, "imaginary_wavenumber_per_cm": 69, "bonded_neighbours_Å": {"O97": "Si73 1.57", "Ru113": "H101 1.56, 8 C at 2.11 to 2.40", "C134": "C135 1.34, C133 1.50, C139 1.51", "C135": "H145 1.08, C134 1.34, C136 1.50", "C137": "H148 1.08, C138 1.39, C136 1.50, Ru113 2.23", "C138": "H149 1.09, C137 1.39, C139 1.51, Ru113 2.22"}, "bader_charges_e": {"O97": -1.57, "Ru113": 0.8, "C134": -0.06, "C135": -0.05, "C137": -0.08, "C138": -0.11}, "gap_eV": {"r²SCAN+rVV10": 2.18, "HSE06-D3(BJ)": 3.28}, "dipole_e_Å": 1.48, "other_bonds_since_the_reactants": "H101–Ru113 formed, and O97–H101 parted"}, {"state": "intermediate 1", "is": "a minimum", "energy_eV": 0.62, "lengths_Å": {"Ru113–O97": 2.18, "Ru113–C134": 3.48, "Ru113–C135": 3.45, "Ru113–C137": 2.3, "Ru113–C138": 2.29}, "other_bonds_since_the_reactants": "H101–Ru113 formed, and O97–H101 parted"}, {"state": "intermediate 2", "is": "a minimum", "energy_eV": 0.19, "lengths_Å": {"Ru113–O97": 2.14, "Ru113–C134": 3.5, "Ru113–C135": 3.36, "Ru113–C137": 2.22, "Ru113–C138": 2.25}, "other_bonds_since_the_reactants": "H101–Ru113 formed, and O97–H101 parted"}, {"state": "saddle 2", "is": "a saddle", "energy_eV": 0.64, "lengths_Å": {"Ru113–O97": 2.1, "Ru113–C134": 4.35, "Ru113–C135": 3.88, "Ru113–C137": 2.61, "Ru113–C138": 3.19}, "angles_deg": {"C134–Ru113–O97": 92, "C135–Ru113–O97": 75, "C137–Ru113–O97": 84, "C138–Ru113–O97": 107}, "imaginary_wavenumber_per_cm": 58, "bonded_neighbours_Å": {"O97": "Si73 1.58, Ru113 2.10", "Ru113": "H101 1.59, O97 2.10, C120 2.10, C119 2.10, C118 2.13, C117 2.17, C121 2.38, C116 2.44", "C134": "C135 1.34, C133 1.50, C139 1.51", "C135": "H145 1.09, C134 1.34, C136 1.50", "C137": "H148 1.09, C138 1.34, C136 1.49", "C138": "H149 1.09, C137 1.34, C139 1.50"}, "bader_charges_e": {"O97": -1.52, "Ru113": 0.88, "C134": -0.05, "C135": -0.07, "C137": -0.1, "C138": -0.04}, "gap_eV": {"r²SCAN+rVV10": 2.41, "HSE06-D3(BJ)": 3.48}, "dipole_e_Å": 0.96, "other_bonds_since_the_reactants": "H101–Ru113 formed, and O97–H101 parted"}, {"state": "intermediate 3", "is": "a minimum", "energy_eV": 0.18, "lengths_Å": {"Ru113–O97": 2.1, "Ru113–C134": 4.98, "Ru113–C135": 4.51, "Ru113–C137": 2.46, "Ru113–C138": 3.22}, "other_bonds_since_the_reactants": "H101–Ru113 and Ru113–H148 formed, and O97–H101 parted"}, {"state": "the path's end", "is": "a minimum", "energy_eV": 0.36, "lengths_Å": {"Ru113–O97": 2.08, "Ru113–C134": 4.57, "Ru113–C135": 3.46, "Ru113–C137": 3.8, "Ru113–C138": 4.83}, "bonded_neighbours_Å": {"O97": "Si73 1.58, Ru113 2.08", "Ru113": "H101 1.60, H147 1.86, O97 2.08, C118 2.12, C119 2.12, C120 2.16, C117 2.19, C121 2.35, C116 2.35", "C134": "C135 1.34, C139 1.50, C133 1.51", "C135": "H145 1.09, C134 1.34, C136 1.49", "C137": "H148 1.08, C138 1.33, C136 1.49", "C138": "H149 1.09, C137 1.33, C139 1.50"}, "bader_charges_e": {"O97": -1.51, "Ru113": 0.86, "C134": -0.07, "C135": -0.05, "C137": -0.02, "C138": -0.03}, "gap_eV": {"r²SCAN+rVV10": 2.38, "HSE06-D3(BJ)": 3.49}, "dipole_e_Å": 0.94, "other_bonds_since_the_reactants": "H101–Ru113 and Ru113–H147 formed, and O97–H101 parted"}, {"state": "the surface after the step", "is": "a minimum", "lengths_Å": {"Ru113–O97": 1.97}, "bonded_neighbours_Å": {"O97": "Si73 1.59, Ru113 1.97", "Ru113": "H101 1.63, O97 1.97, C116 2.12, C119 2.13, C117 2.13, C118 2.17, C120 2.28, C121 2.29"}, "bader_charges_e": {"O97": -1.46, "Ru113": 0.93}, "gap_eV": {"r²SCAN+rVV10": 2.03, "HSE06-D3(BJ)": 3.35}, "band_edges_from_the_vacuum_eV": {"r²SCAN+rVV10": {"highest_filled": -5.09, "lowest_empty": -3.06}, "HSE06-D3(BJ)": {"highest_filled": -5.79, "lowest_empty": -2.43}}, "dipole_e_Å": 0.58, "other_bonds_since_the_reactants": "H101–Ru113 formed, and O97–H101 parted"}, {"state": "the leaving gas", "is": "a molecule of C₈H₁₂", "bonded_neighbours_Å": {"C134": "C135 1.33, C133 1.50, C139 1.50", "C135": "H145 1.09, C134 1.33, C136 1.50", "C137": "H148 1.09, C138 1.33, C136 1.49", "C138": "H149 1.09, C137 1.33, C139 1.49"}, "bader_charges_e": {"C134": -0.03, "C135": -0.04, "C137": -0.03, "C138": -0.03}, "homo_lumo_gap_eV": {"r²SCAN+rVV10": 5.22, "HSE06-D3(BJ)": 5.59}}, {"state": "the settled product", "bonded_neighbours_Å": {"O97": "Si73 1.58, Ru113 2.08", "Ru113": "H101 1.61, O97 2.08, O107 2.29, C118 2.12, C117 2.12, C120 2.17, C119 2.17, C116 2.21, C121 2.28"}, "bader_charges_e": {"O97": -1.51, "Ru113": 0.99}, "gap_eV": {"r²SCAN+rVV10": 2.82, "HSE06-D3(BJ)": 4.02}, "dipole_e_Å": 0.48}], "vibrations_at_its_top": {"method": "r²SCAN+rVV10, harmonic, with imaginary wavenumbers written as negative", "moving_atoms": "C16H23ORu", "zero_point_energy_less_the_reactants_eV": 0.01, "wavenumbers_per_cm": [3241, 3224, 3202, 3196, 3173, 3166, 3152, 3123, 3109, 3109, 3106, 3100, 3096, 3075, 3047, 3030, 3028, 3019, 3001, 2975, 2963, 2943, 2187, 1690, 1562, 1525, 1510, 1503, 1496, 1492, 1487, 1471, 1467, 1462, 1456, 1442, 1424, 1403, 1397, 1391, 1389, 1369, 1354, 1349, 1334, 1305, 1301, 1290, 1270, 1215, 1200, 1189, 1184, 1161, 1151, 1144, 1100, 1094, 1090, 1074, 1053, 1038, 1028, 1026, 1011, 1006, 989, 975, 973, 959, 955, 938, 920, 912, 903, 887, 865, 844, 844, 835, 818, 785, 775, 772, 727, 683, 631, 618, 592, 559, 550, 501, 488, 461, 453, 414, 394, 390, 348, 330, 318, 309, 283, 267, 253, 240, 226, 222, 219, 159, 153, 132, 107, 102, 93, 75, 60, 59, 47, 38, 25, 18, -58]}, "positions_Å": {"saddle 1": "Si73 4.81 7.62 12.52; O97 4.79 8.47 13.85; Ru113 4.48 8.65 16.62; C114 5.91 6.01 20.05; C115 5.48 7.46 19.90; C116 5.76 8.09 18.57; C117 5.37 9.46 18.36; C118 5.80 10.19 17.20; C119 6.48 9.49 16.16; C120 6.57 8.10 16.26; C121 6.31 7.41 17.50; H122 5.40 5.36 19.34; H123 6.98 5.89 19.89; H124 5.68 5.64 21.05; H125 5.99 8.07 20.66; H126 4.42 7.56 20.13; H127 4.85 9.99 19.15; H128 5.58 11.24 17.10; H129 6.73 9.98 15.23; H130 6.87 7.54 15.39; H131 6.51 6.35 17.56; C132 3.09 3.50 17.05; C133 3.84 4.66 16.39; C134 3.07 5.94 16.45; C135 2.66 6.61 15.37; C136 1.85 7.87 15.47; C137 2.25 8.66 16.69; C138 2.73 7.98 17.81; C139 2.73 6.48 17.82; H140 3.67 2.58 16.98; H141 2.90 3.70 18.11; H142 2.13 3.33 16.56; H143 4.06 4.42 15.35; H144 4.80 4.79 16.89; H145 2.88 6.23 14.38; H146 0.77 7.64 15.52; H147 1.98 8.49 14.58; H148 1.86 9.66 16.78; H149 2.73 8.49 18.76; H150 3.43 6.10 18.56; H151 1.74 6.11 18.13", "the surface after the step": "Si73 4.89 7.49 12.41; O97 5.00 8.27 13.79; Ru113 5.47 7.98 15.69; C114 2.51 5.38 15.41; C115 2.94 6.18 16.63; C116 4.41 6.47 16.73; C117 4.86 7.46 17.66; C118 6.21 7.83 17.72; C119 7.12 7.22 16.81; C120 6.72 6.10 16.01; C121 5.38 5.71 15.99; H122 2.86 5.85 14.49; H123 2.90 4.36 15.44; H124 1.43 5.33 15.36; H125 2.65 5.64 17.54; H126 2.41 7.13 16.67; H127 4.12 8.01 18.23; H128 6.53 8.67 18.32; H129 8.12 7.62 16.72; H130 7.43 5.63 15.35; H131 5.06 4.94 15.30"}, "notes_on_the_results": {"doubts": ["Ru113–C137 parted between intermediate 3 and the path's end, where no saddle was located, so the saddles given are those of other parts of the step.", "By saddle 1, O97–H101 parted too. The energies include that.", "At saddle 1 none of the step's own bonds is clearly forming or breaking: each is either well beyond a bond's length or little changed by the unstable mode, in which H145 moves most. So it's either a very loose saddle or that of another motion on the way, such as a group's turning. Values that rest on it are this path's, and a better path may lie lower."]}}, {"sort": "addition of the face's O–H to its Et-chd ligand and its Ru", "equation": "O–H* + Ru(PhEt)(Et-chd) → O–Ru(PhEt)(Et-chd·H)*", "reacting_bonds": {"where_the_path's_search_began": "at an OH bonded to one Si, with that group's own hydrogen", "bonds_to_form": ["H109–C137", "Ru113–O105"], "bonds_to_break": ["O105–H109"], "bonds_free_to_break_or_stay": ["Ru113–C137"]}, "outcome": "Two saddles were found on the path.", "values": [{"quantity": "barrier, from the bound molecule to the highest saddle", "eV": {"r²SCAN+rVV10": 0.98, "HSE06-D3(BJ)": 1.12, "optB88-vdW": 0.88, "rev-vdW-DF2": 0.96, "ωB97M-V": 0.98}, "agreement": "The slab's 5 methods with dispersion span 0.24 eV, or 24% of r²SCAN+rVV10's value."}, {"quantity": "energy of the highest saddle, from the reactants apart", "eV": {"r²SCAN+rVV10": -0.03, "HSE06-D3(BJ)": 0.05, "optB88-vdW": -0.28, "rev-vdW-DF2": 0.12, "ωB97M-V": -0.1}, "agreement": "The slab's 5 methods with dispersion disagree on the sign, and span 0.40 eV."}, {"quantity": "reaction energy with all the products on the surface, from the reactants apart", "eV": {"r²SCAN+rVV10": -0.63, "HSE06-D3(BJ)": -0.47, "optB88-vdW": -0.8, "rev-vdW-DF2": -0.4, "ωB97M-V": -0.63}, "agreement": "The slab's 5 methods with dispersion agree on the sign, and span 0.40 eV, or 63% of r²SCAN+rVV10's value."}], "states": [{"state": "saddle 2", "is": "a saddle", "energy_eV": -0.03, "lengths_Å": {"H109–C137": 1.11, "Ru113–O105": 3.18, "O105–H109": 2.15, "Ru113–C137": 2.57}, "angles_deg": {"O105–H109–C137": 157, "Ru113–C137–H109": 73, "H109–O105–Ru113": 51, "C137–Ru113–O105": 67}, "imaginary_wavenumber_per_cm": 98, "bonded_neighbours_Å": {"O105": "Si81 1.57", "H109": "C137 1.11", "Ru113": "9 C at 2.08 to 2.35", "C137": "H148 1.10, H109 1.11, C138 1.51, C136 1.54"}, "bader_charges_e": {"O105": -1.58, "H109": 0.07, "Ru113": 0.81, "C137": -0.04, "sum over the atoms from the gas": 0.83}, "gap_eV": {"r²SCAN+rVV10": 2.17, "HSE06-D3(BJ)": 3.28}, "dipole_e_Å": 1.19}, {"state": "the path's end", "is": "a minimum", "energy_eV": -0.63, "lengths_Å": {"H109–C137": 1.09, "Ru113–O105": 2.18, "O105–H109": 2.45, "Ru113–C137": 2.98}, "bonded_neighbours_Å": {"O105": "Si81 1.59, Ru113 2.18", "H109": "C137 1.09", "Ru113": "9 C at 2.14 to 2.33, O105 2.18", "C137": "H109 1.09, H148 1.10, C138 1.51, C136 1.54"}, "bader_charges_e": {"O105": -1.5, "H109": -0.01, "Ru113": 0.92, "C137": 0.07, "sum over the atoms from the gas": 0.76}, "gap_eV": {"r²SCAN+rVV10": 2.85, "HSE06-D3(BJ)": 3.95}, "dipole_e_Å": 0.78}]}, {"sort": "addition of the face's O–H to its PhEt ligand and its Ru", "equation": "O–H* + Ru(PhEt)(Et-chd) → O–Ru(Et-chd)(PhEt·H)*", "outcome": "All the structures that it had calculated, on any proposed path, were then linked to their near neighbours. The top that is given is the highest structure on the lowest such chain from the whole molecule to a product of this sort, perhaps at another site. That product is the one given on the surface. Any doubts or notes on a saddle or a path are the first search's.", "doubts": ["Its top is the highest structure on the lowest way through all that DFT's search calculated, and may be no true saddle."], "values": [{"quantity": "barrier, from the bound molecule to the approximate top", "eV": {"r²SCAN+rVV10": 1.42, "HSE06-D3(BJ)": 1.57, "optB88-vdW": 1.23, "rev-vdW-DF2": 1.29, "ωB97M-V": 1.58}, "agreement": "The slab's 5 methods with dispersion span 0.35 eV, or 25% of r²SCAN+rVV10's value."}, {"quantity": "energy of the approximate top, from the reactants apart", "eV": {"r²SCAN+rVV10": 0.4, "HSE06-D3(BJ)": 0.5, "optB88-vdW": 0.07, "rev-vdW-DF2": 0.45, "ωB97M-V": 0.5}, "agreement": "The slab's 5 methods with dispersion agree on the sign, and span 0.43 eV, or 108% of r²SCAN+rVV10's value."}, {"quantity": "reaction energy with all the products on the surface, from the reactants apart", "eV": {"r²SCAN+rVV10": -0.56, "HSE06-D3(BJ)": -0.45, "optB88-vdW": -0.82, "rev-vdW-DF2": -0.37, "ωB97M-V": -0.65}, "agreement": "The slab's 5 methods with dispersion agree on the sign, and span 0.45 eV, or 80% of r²SCAN+rVV10's value."}], "states": [{"state": "the approximate top", "lengths_Å": {"H109–C117": 1.18, "Ru113–O105": 3.79, "O105–H109": 2.01, "Ru113–C117": 2.33}, "bonded_neighbours_Å": {"O105": "Si81 1.57", "H109": "C117 1.18", "Ru113": "10 C at 2.14 to 2.33", "C117": "H127 1.10, H109 1.18, C118 1.47, C116 1.48, Ru113 2.33"}, "bader_charges_e": {"O105": -1.58, "H109": 0.12, "Ru113": 0.71, "C117": -0.07}, "gap_eV": {"r²SCAN+rVV10": 2.39, "HSE06-D3(BJ)": 3.3}, "dipole_e_Å": 1.15}, {"state": "the products together on the surface", "bonded_neighbours_Å": {"O105": "Si81 1.58, Ru113 2.24", "H109": "C117 1.09", "Ru113": "9 C at 2.15 to 2.40, O105 2.24", "C117": "H109 1.09, H127 1.10, C118 1.50, C116 1.51"}, "bader_charges_e": {"O105": -1.52, "H109": 0.01, "Ru113": 0.87, "C117": 0.09}, "gap_eV": {"r²SCAN+rVV10": 3.32, "HSE06-D3(BJ)": 4.42}, "dipole_e_Å": 0.7}]}], "rates": {"about": "Rates are by transition-state theory, from each named method's energies on r²SCAN+rVV10's structures, with a value for each temperature. The spread is the range of the methods' logarithms. rev-vdW-DF2 and optB88-vdW are close kin, so their agreement shows little. Gases are ideal, with their translation, rigid rotation, symmetry number and spin. Calculated vibrations are r²SCAN+rVV10's harmonic ones, of the whole molecule and of the surface's light atoms that it engages. A small imaginary one counts as real, and any under 50 cm⁻¹ is raised to that. Estimated vibrations come from a rule of ours, which turns a gas's rigid motions into soft vibrations and is fitted to calculated ones, so their prefactors are only typical ones. On 919 calculated states, most of them outside that fit, it misses the free energy's thermal part by 12% on average (about 13-fold in a rate at 280 °C), and by far more with bulky ligands, so it's shifted to match a like calculated state where there is one. Every site is taken to cover 0.2 nm², to match the calculated one, to ignore its neighbours and to trap each molecule that strikes it while it's empty. Desorption follows from that by detailed balance. “At once” marks a constant over kT/h, about 10¹³ s⁻¹, where this theory fails and no spread is given. A reaction's rate is how fast an unreacted site is converted for good, if that were its only reaction. A product can fall back until its by-product leaves, or until a further step uses it up, which is assumed to take a second. Only the time that a site spends unreacted is counted, so a rate can exceed that step's. The rate includes the wait for a molecule, so it can't exceed the collisions, and methods that all reach that limit may still differ on the barrier. Tunnelling, other conformers and a weakly bound molecule's free gliding are left out, so the spread isn't the whole error. These are single steps on an ideal face, and not rates of growth.", "celsius": [150, 250, 350, 450], "gas_pressure_Pa": 10, "log10_collisions_with_a_site_per_second": [4.2, 4.1, 4.1, 4.0], "the_whole_molecule": {"vibrations": "calculated", "entropy_of_adsorption_J_per_mol_K_at_250_C_and_1_bar": -206, "desorption": {"log10_prefactor_per_second_at_250_C": 18.6, "arrhenius_activation_energy_eV_at_250_C": {"r²SCAN+rVV10": 0.88, "rev-vdW-DF2": 0.71, "optB88-vdW": 1.02, "HSE06-D3(BJ)": 0.94, "ωB97M-V": 0.95}, "log10_rate_constant_per_second": {"r²SCAN+rVV10": [8.1, 10.1, 11.5, 12.4], "rev-vdW-DF2": [10.2, 11.8, 12.9, "at once"], "optB88-vdW": [6.4, 8.8, 10.3, 11.4], "HSE06-D3(BJ)": [7.5, 9.6, 11.1, 12.1], "ωB97M-V": [7.3, 9.5, 11.0, 12.0], "spread": [3.8, 3.0, 2.6, null]}}, "log10_share_of_sites_taken_if_it_did_not_react": {"r²SCAN+rVV10": [-3.9, -6.0, -7.4, -8.4], "rev-vdW-DF2": [-6.0, -7.7, -8.8, -9.6], "optB88-vdW": [-2.2, -4.7, -6.3, -7.4], "HSE06-D3(BJ)": [-3.3, -5.5, -7.0, -8.0], "ωB97M-V": [-3.2, -5.4, -6.9, -7.9], "spread": [3.8, 3.0, 2.5, 2.2]}}, "reactions": [{"equation": "Ru(PhEt)(Et-chd) → Ru(PhEt)* + Et-chd, with further changes of bonds", "vibrations": "calculated and estimated", "over_its_transition_state_from_the_bound_molecule": {"log10_prefactor_per_second_at_250_C": 12.7, "arrhenius_activation_energy_eV_at_250_C": {"r²SCAN+rVV10": 1.82, "rev-vdW-DF2": 1.8, "optB88-vdW": 1.7, "HSE06-D3(BJ)": 2.0, "ωB97M-V": 1.81}, "log10_rate_constant_per_second": {"r²SCAN+rVV10": [-8.9, -4.8, -2.0, 0.1], "rev-vdW-DF2": [-8.8, -4.6, -1.9, 0.2], "optB88-vdW": [-7.6, -3.7, -1.1, 0.9], "HSE06-D3(BJ)": [-11.1, -6.6, -3.5, -1.2], "ωB97M-V": [-8.8, -4.7, -1.9, 0.1], "spread": [3.5, 2.9, 2.4, 2.1]}}, "log10_reverse_rate_constant_per_second": {"r²SCAN+rVV10": [7.0, 8.2, 9.0, 9.6], "rev-vdW-DF2": [7.7, 8.7, 9.4, 9.9], "optB88-vdW": [6.5, 7.8, 8.6, 9.2], "HSE06-D3(BJ)": [5.0, 6.5, 7.6, 8.4], "ωB97M-V": [6.2, 7.5, 8.4, 9.1], "spread": [2.7, 2.2, 1.8, 1.5]}, "desorption_of_its_by_product": {"log10_rate_constant_per_second": {"r²SCAN+rVV10": ["at once", "at once", "at once", "at once"], "rev-vdW-DF2": ["at once", "at once", "at once", "at once"], "optB88-vdW": [11.7, 12.4, 12.8, 13.2], "HSE06-D3(BJ)": [12.9, "at once", "at once", "at once"], "ωB97M-V": [12.9, "at once", "at once", "at once"]}}, "log10_chance_that_a_colliding_molecule_reacts_before_it_leaves": {"r²SCAN+rVV10": [-17.0, -14.9, -13.4, -12.4], "rev-vdW-DF2": [-19.0, -16.5, -14.8, -13.5], "optB88-vdW": [-14.0, -12.4, -11.4, -10.6], "HSE06-D3(BJ)": [-18.6, -16.2, -14.5, -13.3], "ωB97M-V": [-16.1, -14.2, -12.8, -11.9], "spread": [5.0, 4.1, 3.4, 2.9]}, "log10_rate_per_site_per_second_if_it_were_the_only_reaction": {"r²SCAN+rVV10": [-12.8, -10.8, -9.4, -8.3], "rev-vdW-DF2": [-14.8, -12.4, -10.7, -9.5], "optB88-vdW": [-9.8, -8.3, -7.3, -6.6], "HSE06-D3(BJ)": [-14.4, -12.1, -10.4, -9.3], "ωB97M-V": [-12.0, -10.1, -8.8, -7.8], "spread": [5.0, 4.1, 3.4, 2.9]}}, {"equation": "O–H* + Ru(PhEt)(Et-chd) → O–Ru(PhEt)(Et-chd·H)*", "note": "By r²SCAN+rVV10 at 150 °C its product mostly falls back, so its rate rests on the assumed further step, and would be higher if that is quicker.", "vibrations": "calculated", "over_its_transition_state_from_the_bound_molecule": {"log10_prefactor_per_second_at_250_C": 12.5, "arrhenius_activation_energy_eV_at_250_C": {"r²SCAN+rVV10": 1.0, "rev-vdW-DF2": 0.98, "optB88-vdW": 0.89, "HSE06-D3(BJ)": 1.13, "ωB97M-V": 1.0}, "log10_rate_constant_per_second": {"r²SCAN+rVV10": [0.6, 2.9, 4.4, 5.5], "rev-vdW-DF2": [0.9, 3.1, 4.6, 5.7], "optB88-vdW": [1.9, 3.9, 5.3, 6.3], "HSE06-D3(BJ)": [-1.0, 1.6, 3.3, 4.6], "ωB97M-V": [0.6, 2.9, 4.4, 5.5], "spread": [2.9, 2.3, 2.0, 1.7]}}, "log10_reverse_rate_constant_per_second": {"r²SCAN+rVV10": [6.5, 7.9, 8.8, 9.4], "rev-vdW-DF2": [7.5, 8.6, 9.4, 9.9], "optB88-vdW": [7.5, 8.7, 9.4, 10.0], "HSE06-D3(BJ)": [7.5, 8.6, 9.4, 10.0], "ωB97M-V": [7.4, 8.6, 9.4, 9.9], "spread": [1.0, 0.8, 0.6, 0.6]}, "log10_rate_of_first_reaching_its_product_per_site_per_second": {"r²SCAN+rVV10": [-3.4, -3.2, -3.0, -2.9], "rev-vdW-DF2": [-5.2, -4.6, -4.2, -3.9], "optB88-vdW": [-0.4, -0.8, -1.0, -1.1], "HSE06-D3(BJ)": [-4.3, -3.9, -3.7, -3.4], "ωB97M-V": [-2.5, -2.5, -2.4, -2.4], "spread": [4.8, 3.8, 3.2, 2.8]}, "log10_rate_per_site_per_second_if_it_were_the_only_reaction": {"r²SCAN+rVV10": [-9.9, -11.0, -11.8, -12.3], "rev-vdW-DF2": [-12.6, -13.2, -13.6, -13.9], "optB88-vdW": [-7.9, -9.4, -10.4, -11.1], "HSE06-D3(BJ)": [-11.8, -12.6, -13.1, -13.4], "ωB97M-V": [-10.0, -11.1, -11.8, -12.3], "spread": [4.7, 3.8, 3.2, 2.8]}}, {"equation": "O–H* + Ru(PhEt)(Et-chd) → O–Ru(Et-chd)(PhEt·H)*", "note": "An approximate top stands in for its transition state, so its rate is rough. By r²SCAN+rVV10 at 150 °C its product mostly falls back, so its rate rests on the assumed further step, and would be higher if that is quicker.", "vibrations": "calculated", "over_its_transition_state_from_the_bound_molecule": {"log10_prefactor_per_second_at_250_C": 12.8, "log10_rate_constant_per_second": {"r²SCAN+rVV10": [-3.4, -0.3, 1.8, 3.3], "rev-vdW-DF2": [-1.8, 1.0, 2.9, 4.2], "optB88-vdW": [-1.1, 1.5, 3.4, 4.7], "HSE06-D3(BJ)": [-5.2, -1.8, 0.6, 2.3], "ωB97M-V": [-5.3, -1.8, 0.5, 2.2], "spread": [4.2, 3.3, 2.9, 2.5]}}, "log10_rate_per_site_per_second_if_it_were_the_only_reaction": {"r²SCAN+rVV10": [-10.5, -11.5, -12.1, -12.6], "rev-vdW-DF2": [-12.8, -13.3, -13.7, -13.9], "optB88-vdW": [-7.4, -8.9, -10.0, -10.7], "HSE06-D3(BJ)": [-11.8, -12.5, -13.0, -13.4], "ωB97M-V": [-9.4, -10.6, -11.4, -11.9], "spread": [5.4, 4.4, 3.7, 3.2]}}]}, "run_times": ["placing of the adsorbate's starts, by geometry alone: 12 s on 4 vCPUs (AMD EPYC).", "relaxations with a learned potential, and not DFT, 2 runs (151 atoms): 1 to 60 s each on one shared H100.", "anneals by molecular dynamics, and relaxations with a learned potential, and not DFT, 6 runs (131 to 151 atoms): 42 to 79 s each on one shared H100.", "search for poses with the learned potential PET-MAD-S 1.6.0 and D3 (151 atoms): 1,945 s on 16 vCPUs (AMD EPYC).", "r²SCAN+rVV10 relaxation, with the learned potential PET-MAD choosing the steps, 23 runs (112 to 151 atoms): 37 to 863 s each on 16 vCPUs (AMD EPYC, Intel Xeon).", "r²SCAN+rVV10 single point, with a search for lower electronic states, 44 runs (112 to 151 atoms): 53 to 380 s each on 16 vCPUs (AMD EPYC, Intel Xeon).", "r²SCAN+rVV10 relaxation of a molecule in the DFT code, with the learned potential PET-MAD choosing the steps (39 atoms): 83 s on 16 vCPUs (AMD EPYC).", "r²SCAN+rVV10 single point of a molecule in the DFT code, with a search for lower electronic states (39 atoms): 59 s on 16 vCPUs (AMD EPYC).", "search for the step's paths with the learned potential PET-MAD and D3(BJ), 3 runs (151 atoms): 3,507 to 10,027 s each on 16 vCPUs (AMD EPYC, Intel Xeon).", "first guesses at the step's saddles with the learned potential PET-MAD and D3(BJ), 3 runs (151 atoms): 434 to 625 s each on 16 vCPUs (Intel Xeon).", "searches for saddles and their ends with a learned potential, and not DFT, 9 runs (151 atoms): 41 to 664 s each on one shared H100.", "turning groups about their bonds, with no energies, 3 runs: 3 s each on 4 vCPUs (Intel Xeon).", "checks of the proposed structures with the learned potential PET-MAD and D3(BJ), 3 runs (151 atoms): 611 to 1,187 s each on 8 vCPUs (AMD EPYC).", "r²SCAN+rVV10 search for saddles and their ends in the DFT code, with the learned potential PET-MAD choosing the steps, 5 runs (151 atoms): 1,338 to 33,887 s each on 32 vCPUs (AMD EPYC, Intel Xeon).", "rev-vdW-DF2 single point, with a search for lower electronic states, 7 runs (112 to 151 atoms): 45 to 120 s each on 16 vCPUs (AMD EPYC, Intel Xeon).", "optB88-vdW single point, with a search for lower electronic states, 7 runs (112 to 151 atoms): 38 to 138 s each on 16 vCPUs (AMD EPYC, Intel Xeon).", "HSE06-D3(BJ) single point, with a search for lower electronic states, 7 runs (112 to 151 atoms): 205 to 379 s each on 16 vCPUs (AMD EPYC, Intel Xeon).", "ωB97M-V single point, with a search for lower electronic states, 3 runs (112 to 151 atoms): 450 to 1,362 s each on 16 vCPUs (AMD EPYC).", "rev-vdW-DF2 single point of a molecule in the DFT code, with a search for lower electronic states (39 atoms): 35 s on 16 vCPUs (AMD EPYC).", "optB88-vdW single point of a molecule in the DFT code, with a search for lower electronic states (39 atoms): 29 s on 16 vCPUs (AMD EPYC).", "HSE06-D3(BJ) single point of a molecule in the DFT code, with a search for lower electronic states (39 atoms): 11 s on one H200.", "ωB97M-V single point of a molecule in the DFT code, with a search for lower electronic states (39 atoms): 32 s on one H100.", "rev-vdW-DF2 single points on 3 structures in the DFT code, with a search for lower electronic states (151 atoms): 240 s on 16 vCPUs (Intel Xeon).", "optB88-vdW single points on 3 structures in the DFT code, with a search for lower electronic states (151 atoms): 758 s on 16 vCPUs (Intel Xeon).", "HSE06-D3(BJ) single points on 3 structures in the DFT code, with a search for lower electronic states (151 atoms): 1,032 s on 16 vCPUs (AMD EPYC).", "ωB97M-V single points on 3 structures in the DFT code, with a search for lower electronic states (151 atoms): 3,532 s on 16 vCPUs (Intel Xeon).", "rev-vdW-DF2 single points on 4 structures in the DFT code, with a search for lower electronic states, 3 runs (151 atoms): 186 to 312 s each on 16 vCPUs (AMD EPYC, Intel Xeon).", "optB88-vdW single points on 4 structures in the DFT code, with a search for lower electronic states, 3 runs (151 atoms): 181 to 321 s each on 16 vCPUs (AMD EPYC, Intel Xeon).", "HSE06-D3(BJ) single points on 4 structures in the DFT code, with a search for lower electronic states, 3 runs (151 atoms): 1,318 to 1,708 s each on 16 vCPUs (AMD EPYC, Intel Xeon).", "a run of the DFT code that needed more memory, 8 runs (131 to 151 atoms): 500 to 3,800 s each on 16 vCPUs (AMD EPYC, Intel Xeon).", "ωB97M-V single points on 4 structures in the DFT code, with a search for lower electronic states, 3 runs (151 atoms): 2,131 to 4,196 s each on 32 vCPUs (AMD EPYC, Intel Xeon).", "r²SCAN+rVV10 search for saddles and their ends in the DFT code, with the learned potential PET-MAD choosing the steps, 5 runs (151 atoms): 2,674 to 6,649 s each on 16 vCPUs (AMD EPYC, Intel Xeon).", "r²SCAN+rVV10 relaxation of a molecule in the DFT code, with the learned potential PET-MAD choosing the steps, 2 runs (20 atoms): 25 to 26 s each on 8 vCPUs (AMD EPYC).", "r²SCAN+rVV10 single point of a molecule in the DFT code, with a search for lower electronic states, 2 runs (20 atoms): 47 to 50 s each on 8 vCPUs (AMD EPYC).", "ωB97M-V single point, with a search for lower electronic states, 4 runs (131 to 151 atoms): 664 to 1,896 s each on 32 vCPUs (AMD EPYC, Intel Xeon).", "rev-vdW-DF2 single point of a molecule in the DFT code, with a search for lower electronic states, 2 runs (20 atoms): 19 to 22 s each on 8 vCPUs (AMD EPYC).", "optB88-vdW single point of a molecule in the DFT code, with a search for lower electronic states, 2 runs (20 atoms): 20 to 21 s each on 8 vCPUs (AMD EPYC).", "HSE06-D3(BJ) single point of a molecule in the DFT code, with a search for lower electronic states, 2 runs (20 atoms): 22 to 44 s each on 16 vCPUs (AMD EPYC, Intel Xeon).", "ωB97M-V single point of a molecule in the DFT code, with a search for lower electronic states, 2 runs (20 atoms): 62 to 70 s each on 16 vCPUs (AMD EPYC).", "rev-vdW-DF2 single points on 5 structures in the DFT code, with a search for lower electronic states (151 atoms): 270 s on 16 vCPUs (AMD EPYC).", "optB88-vdW single points on 5 structures in the DFT code, with a search for lower electronic states (151 atoms): 244 s on 16 vCPUs (AMD EPYC).", "HSE06-D3(BJ) single points on 5 structures in the DFT code, with a search for lower electronic states (151 atoms): 2,076 s on 16 vCPUs (Intel Xeon).", "ωB97M-V single points on 5 structures in the DFT code, with a search for lower electronic states (151 atoms): 3,502 s on 32 vCPUs (AMD EPYC).", "r²SCAN+rVV10 force constants by finite differences in the DFT code, 21 runs (39 to 151 atoms): 117 to 2,393 s each on 16 vCPUs (AMD EPYC, Intel Xeon)."]}